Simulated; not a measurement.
{"formula": "Sc3Ni2Si4", "space_group": "Pnma", "property": "electric field gradients and quadrupole couplings", "method": {"name": "r²SCAN", "program": "our DFT code", "known_error": "In our tests on 74 crystals, 83 quadrupole couplings of various elements lay typically 10% from the measured ones, and within 25% four times in five, though small ones can be far off."}, "notes": ["The gradients are for atoms at rest. Vzz is the tensor's principal value of largest size. A coupling is the size of eQVzz/h, for the isotope's tabulated quadrupole moment Q (Stone, IAEA, INDC(NDS)-0833, 2021). A site's number counts its element's sites in the structure's order."], "caution": "Some of these results are doubtful; see the notes after them.", "values": {"sites": {"Sc1": {"Vzz_1e21_V_per_m2": 1.39, "asymmetry": 0.28, "Vzz_axis": "at 78° to its shortest bond (to Si)", "isotope": "45Sc", "quadrupole_coupling_size_MHz": 7.41, "highest_NQR_line_MHz": 1.58}, "Sc2": {"Vzz_1e21_V_per_m2": -1.52, "asymmetry": 0.86, "Vzz_axis": "at 65° to its shortest bond (to Si)", "isotope": "45Sc", "quadrupole_coupling_size_MHz": 8.07, "highest_NQR_line_MHz": 1.59}, "Sc3": {"Vzz_1e21_V_per_m2": -1.94, "asymmetry": 0.36, "Vzz_axis": "at 54° to its shortest bond (to Si)", "isotope": "45Sc", "quadrupole_coupling_size_MHz": 10.3, "highest_NQR_line_MHz": 2.18}, "Ni1": {"Vzz_1e21_V_per_m2": 1.75, "asymmetry": 0.23, "isotope": "61Ni", "quadrupole_coupling_size_MHz": 6.85, "highest_NQR_line_MHz": 3.45}, "Ni2": {"Vzz_1e21_V_per_m2": -1.6, "asymmetry": 0.7, "isotope": "61Ni", "quadrupole_coupling_size_MHz": 6.26, "highest_NQR_line_MHz": 3.37}, "Si1": {"Vzz_1e21_V_per_m2": -1.11, "asymmetry": 0.14}, "Si2": {"Vzz_1e21_V_per_m2": 3.07, "asymmetry": 0.73}, "Si3": {"Vzz_1e21_V_per_m2": -2.43, "asymmetry": 0.75}, "Si4": {"Vzz_1e21_V_per_m2": 3.08, "asymmetry": 0.31}}}, "structure": {"cell": {"a": 11.653, "b": 3.965, "c": 11.911}, "sites": [["Sc", "4c", 0.0187, 0.25, 0.1862], ["Sc", "4c", 0.2466, 0.25, 0.3497], ["Sc", "4c", 0.305, 0.25, 0.0799], ["Ni", "4c", 0.4111, 0.25, 0.5274], ["Ni", "4c", 0.4522, 0.25, 0.8654], ["Si", "4c", 0.0568, 0.25, 0.4668], ["Si", "4c", 0.1083, 0.25, 0.9371], ["Si", "4c", 0.1236, 0.25, 0.7343], ["Si", "4c", 0.3275, 0.25, 0.702]], "relaxed_in": "r²SCAN", "starting_structure": "a calculated one from the Materials Project"}, "ground_state": {"method": "r²SCAN", "program": "our DFT code", "energy_above_hull_meV_per_atom": 0, "magnetic_order": "none"}, "notes_on_the_results": {"notes": ["The gradient at Ni1 and Ni2 is less sure than the known error says. In our repeats of gradients over 0.3 × 10²¹ V/m² that passed our other checks, our DFT code's and VASP's sizes differed by over a quarter at 17 of 48 sites of Ni and 12 of 44 of Ir, against 4% of all others.", "At Ni1, Ni2, Si1, Si2, Si3 and Si4, a coarser mesh of k-points may change the gradient by up to a quarter, or by 0.04 × 10²¹ V/m² where it is small.", "Where the asymmetry is near 1, Vzz's sign and axis say little."]}, "run_times": {"this_property": ["Our DFT code, r²SCAN single point with electric field gradients, 2 runs (36 atoms): 33 s (108 k-points) and 48 s (216 k-points) on 16 vCPUs (AMD EPYC)."]}}